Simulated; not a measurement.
{"formula": "Ac3Ni2MnO9", "space_group": "P-3m1", "property": "Bader charges", "method": {"name": "r²SCAN+U (U = 2.4 eV on Ni and 1.7 eV on Mn), with Bader's analysis of the density", "program": "our DFT code", "known_error": "In our tests on over 100 crystals, our DFT code's and VASP's mean charges of an element differed by 0.01 e in the median, and by about 0.3 e at most, in perchlorates, where our DFT code's match a calculation with all the electrons."}, "notes": ["A Bader charge is not an oxidation state: in a salt it's usually smaller, and in an alloy it also counts how the atoms share the space.", "Our own script averages the atoms' charges, and gives any maximum of the density on a bond between two like atoms of a non-metal or metalloid to those atoms.", "Electrons between the atoms, as in an electride, count as an atom's unless the density has a maximum there.", "The values leave out spin–orbit coupling.", "The remaining notes are on the crystal's structure and ground state.", "r²SCAN+U can choose the wrong magnetic order, or give one to a crystal that really has none."], "caution": "The crystal's structure or ground state is in some doubt; see the notes after the results.", "values": {"mean_charges_e": {"Ni": 1.4, "Mn": 1.95, "Ac": 2.29, "O": -1.29}, "mean_basin_volumes_Å3": {"Ni": 7.5, "Mn": 6.5, "Ac": 19.5, "O": 11.2}}, "structure": {"cell": {"a": 5.541, "c": 6.801}, "sites": [["Ni", "2d", "1/3", "2/3", 0.3316], ["Mn", "1a", 0, 0, 0], ["Ac", "1b", 0, 0, 0.5], ["Ac", "2d", "1/3", "2/3", 0.8274], ["O", "3f", 0.5, 0, 0.5], ["O", "6i", 0.1625, 0.8375, 0.1619]], "relaxed_in": "r²SCAN+U (U = 2.4 eV on Ni and 1.7 eV on Mn)", "starting_structure": "a calculated one from the Alexandria database"}, "ground_state": {"method": "r²SCAN+U", "program": "our DFT code", "energy_above_hull_meV_per_atom": 9, "magnetic_order": "ferromagnetic"}, "notes_on_the_results": {"notes": ["The remaining notes are on the crystal's structure and ground state.", "The crystal comes out as a metal with its U, which suits insulators: a U favours moments, and an order of charges or orbitals that would open a gap can be missed."]}, "run_times": {"this_property": ["Our DFT code, r²SCAN+U single point with Bader charges (15 atoms, 486 k-points, spin-polarised): 47 s on 16 vCPUs (Intel Xeon)."]}}